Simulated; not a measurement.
{"material": "R32 Ni₃Se₂(01-12) on Fm-3m ScB₁₂(110)", "family": "joints between two conductors", "design": {"substrate": "ScB12", "film": "Ni3Se2", "fit": 1}, "method": "One abrupt interface between two stoichiometric slabs in vacuum, at 0 K, with the film strained to the substrate. Indices are on the axes of each space group's standard setting. Each crystal was relaxed beforehand in r²SCAN+rVV10 in VASP. The learned potential PET-MAD ranked its faces and endings, and with D3 chose the arrangement, and but for magnetic metals and some other magnets set the film's thinning and inner displacements and each slab's far face, which DFT holds as they are. r²SCAN+rVV10 in our DFT code (PAW, 480 eV, dipole correction) relaxed up to 6 Å on each side of the interface, and the same atoms of each slab alone, for up to three pairs of endings. The values are those of the pair with the highest work of separation less the cost of its two cuts, which is the potential's less what the bare slabs gain in DFT.", "check_against_measurements": {"summary": "The works were compared with published values for 30 pairs. The 6 pairs of solid elements, whose values rest on estimated surface energies, were 0.27 J/m² off (root mean square), but the 24 of a metal on a carbide, nitride or boride, mostly measured as liquid drops and then raised by 28% (the median by which the solid metals' calculated surface energies exceed their liquids' measured surface tensions), were 1.3 J/m² too high on average, and their differences hardly beat predicting none (1.15 against 1.26 J/m²). The work functions of 41 faces, nearly all of elements, were 0.31 eV off, and 0.11 eV too low on average. Works between other compounds, and the distance, are unchecked. About a fifth of the library was added after this comparison: most of its magnets, ordered alloys and semimetals, every crystal of over 24 atoms, and those with Pr, Nd or a noble gas.", "properties": {"work of separation": {"bar": "missed, with an error in a change of 1.18 J/m², against a bar of 0.45 and 1.44 for predicting no change", "least_change_taken_as_resolved": "1.45 J/m²"}, "contact potential": {"bar": "missed, with an error in a change of 0.41 eV, against a bar of 0.30 and 0.82 for predicting no change", "least_change_taken_as_resolved": "0.45 eV"}}}, "warnings": ["Nothing tests how far the two crystals would react in time, or whether this interface could be grown. Other faces, endings or oxygen contents can give very different values."], "caution": "Some of these results are doubtful; see the notes after them.", "substrate": {"formula": "ScB12", "space_group": "Fm-3m", "lattice_lengths_A": [7.398, 7.398, 7.398], "face": "(110)", "cells_in_the_ending": 1, "outer_planes_before_relaxing": "ScB₂, B₅ at 0.9 Å, B₅ at 1.7 Å, ScB₂ at 2.6 Å", "on_the_relaxed_bare_face": "each element's outermost atom lies at a depth of 0.0 Å for Sc and 0.2 Å for B", "bare_work_function_eV": 3.92}, "film": {"formula": "Ni3Se2", "space_group": "R32", "lattice_lengths_A": [5.96, 5.96, 7.173], "face": "(01-12)", "cells_in_the_ending": 1, "outer_planes_before_relaxing": "Se, Ni at 0.8 Å, Ni at 1.5 Å, Ni at 2.3 Å (the cut goes through a plane of Se₂, and leaves it partly filled, with Se)", "on_the_relaxed_bare_face": "each element's outermost atom lies at a depth of 0.0 Å for Se and 0.8 Å for Ni", "note": "The lattice lengths are the unstrained crystal's, and the bare levels the strained film's.", "bare_work_function_eV": 4.91}, "fit": "3 cells of Ni₃Se₂(01-12) on 2 of ScB₁₂(110), with [2-201] along [001], in 77.4 Å² and 164 atoms; the film is strained by +1.9% and +1.4% in the plane and −1.4% along its normal", "values": {"work_of_separation_J_per_m2": 2.02, "shortest_distance_across_A": 1.93, "contact_potential_eV": 0.99}, "standard_errors": {}, "definitions": {"work_of_separation_J_per_m2": "The energy to part the interface into two relaxed slabs, with the film still strained.", "shortest_distance_across_A": "The shortest distance between an atom of the substrate and one of the film.", "contact_potential_eV": "The film's work function less the substrate's, on the bare faces that join."}, "search": ["the learned potential PET-MAD, with D3's dispersion, relaxed 32 placings of 2 pairs of endings, and has a work of separation of 2.24 J/m² for this one", "ScB₁₂ ends, before relaxing and in one cell of its face, in ScB₂, B₅ at 0.9 Å, B₅ at 1.7 Å, ScB₂ at 2.6 Å", "Ni₃Se₂ ends, before relaxing and in one cell of its face, in Se, Ni at 0.8 Å, Ni at 1.5 Å, Ni at 2.3 Å (the cut goes through a plane of Se₂, and leaves it partly filled, with Se)", "Ni₃Se₂ is chiral, and the search may have laid it in either hand"], "other_endings": ["in the same DFT with ScB₁₂ ending in B₅, B₅ at 0.9 Å, ScB₂ at 1.8 Å, B₅ at 2.6 Å, which ranks 0.26 J/m² behind: contact potential −0.44 eV and work of separation 1.67 J/m², with a bare work function of 5.35 eV for ScB₁₂ and Se–B nearest across (its joined cell's furthest atom, of Ni, moved 2.97 Å; less sure, for a rearranged joined cell and the start of a reaction or of mixing)"], "bonding": "shortest distance across 1.93 Å (Ni–B, the film's atom first); contacts within 1.17 times their covalent radii and 0.7 Å of both atoms' shortest: Ni–B 19.4 per nm² at 1.93–2.17 Å, Se–B 5.2 per nm² at 2.02–2.22 Å, Ni–Sc 2.6 per nm² at 2.74–2.78 Å, Se–Sc 1.3 per nm² at 2.78 Å", "structure": {"cell_A": [[0.0, 7.398, 0.0], [-10.463, 0.0, 0.0], [0.0, 0.0, 34.56]], "symbols": "B B B B B B B B B B Sc B B B B B B B B B B B B Sc B B B B B B B B B B B B Sc B B B B B B B B B B B B Sc B B B B B B B B B B B B Sc B B B B B B B B B B B B Sc B B B B B B B B B B B B Sc B B B B B B B B B B B B Sc B B Se Ni Ni Ni Se Se Ni Ni Ni Se Se Ni Ni Ni Se Se Ni Ni Ni Se Se Ni Ni Ni Se Se Ni Ni Ni Se Se Ni Ni Ni Se Se Ni Ni Ni Se Se Ni Ni Ni Se Se Ni Ni Ni Se Se Ni Ni Ni Se Se Ni Ni Ni Se", "substrate_atoms": 104, "positions_from_the_learned_potential_A": [[-2.17, 7.4, 6.51], [-0.94, 2.86, 6.53], [-4.61, 5.24, 6.55], [-0.94, 4.54, 6.52], [-4.6, 2.18, 6.56], [-1.77, 1.48, 7.15], [-3.57, 6.46, 6.9], [-1.78, 5.92, 7.16], [-3.57, 0.95, 6.91], [-4.83, 3.71, 7.21], [-2.64, 3.7, 8.24], [-0.98, 7.4, 7.89], [-4.51, 0.0, 8.02], [-5.05, 3.7, 8.94], [-3.52, 6.2, 8.89], [-1.77, 1.33, 8.92], [-3.52, 1.2, 8.89], [-1.76, 6.07, 8.92], [-4.34, 5.02, 9.79], [-0.88, 2.5, 9.75], [-4.34, 2.38, 9.79], [-0.88, 4.9, 9.75], [-2.53, 7.4, 9.77], [-5.23, 0.0, 10.65], [-3.46, 3.7, 10.65], [-1.77, 3.7, 10.65], [-2.69, 0.02, 11.47], [-0.85, 2.44, 11.52], [-4.28, 4.94, 11.58], [-0.83, 4.97, 11.51], [-4.29, 2.47, 11.6], [-1.71, 1.22, 12.32], [-3.43, 6.1, 12.46], [-1.71, 6.21, 12.25], [-3.44, 1.31, 12.5], [-5.15, 3.72, 12.48], [-2.47, 3.7, 13.08], [-0.9, 7.39, 13.26], [-4.44, 0.03, 13.14], [-4.97, 3.67, 14.2], [-3.64, 6.4, 14.24], [-1.84, 1.29, 14.09], [-3.6, 0.97, 14.36], [-1.88, 6.04, 13.94], [-4.57, 5.17, 15.0], [-0.92, 2.5, 14.87], [-4.53, 2.26, 15.23], [-0.95, 4.99, 14.89], [-2.4, 7.28, 15.06], [-5.35, 0.09, 15.72], [-3.62, 3.65, 15.4], [-1.98, 3.84, 15.64], [-7.4, 7.4, 6.51], [-6.17, 2.86, 6.53], [-9.85, 5.24, 6.55], [-6.17, 4.54, 6.52], [-9.83, 2.18, 6.56], [-7.01, 1.48, 7.15], [-8.8, 6.46, 6.9], [-7.02, 5.92, 7.16], [-8.8, 0.95, 6.91], [-10.06, 3.71, 7.21], [-7.88, 3.7, 8.24], [-6.21, 7.4, 7.89], [-9.74, 0.0, 8.02], [-10.28, 3.7, 8.94], [-8.75, 6.2, 8.89], [-7.0, 1.33, 8.92], [-8.76, 1.2, 8.89], [-7.0, 6.07, 8.92], [-9.57, 5.02, 9.79], [-6.11, 2.5, 9.75], [-9.57, 2.38, 9.79], [-6.11, 4.9, 9.75], [-7.76, 7.4, 9.77], [0.0, 0.0, 10.65], [-8.69, 3.7, 10.65], [-7.0, 3.7, 10.65], [-7.86, 0.0, 11.46], [-6.06, 2.47, 11.54], [-9.53, 4.94, 11.57], [-6.06, 4.94, 11.53], [-9.54, 2.46, 11.56], [-6.95, 1.25, 12.32], [-8.69, 6.11, 12.42], [-6.93, 6.15, 12.29], [-8.71, 1.28, 12.39], [-10.43, 3.7, 12.44], [-7.86, 3.66, 13.08], [-6.13, 7.39, 13.26], [-9.67, 0.0, 13.14], [-10.28, 3.7, 14.16], [-8.83, 6.32, 14.18], [-7.03, 1.35, 14.06], [-8.79, 1.08, 14.18], [-7.07, 5.99, 14.01], [-9.74, 5.16, 15.02], [-6.21, 2.6, 14.9], [-9.64, 2.31, 15.02], [-6.3, 4.69, 14.87], [-7.66, 7.37, 14.9], [-0.06, 0.02, 15.61], [-8.97, 3.8, 15.51], [-7.32, 3.55, 15.92], [-7.54, 4.56, 28.05], [-9.03, 6.14, 27.25], [-0.74, 5.44, 26.38], [-7.11, 5.32, 25.85], [-9.45, 2.25, 25.18], [-9.32, 5.89, 25.02], [-0.24, 4.09, 24.38], [-9.36, 0.4, 23.66], [-8.95, 2.83, 22.95], [-7.67, 4.71, 22.25], [-0.65, 3.44, 22.15], [-8.96, 6.54, 21.47], [-0.66, 5.33, 20.78], [-7.18, 5.27, 19.96], [-9.41, 2.31, 19.38], [-9.44, 5.82, 19.27], [-0.38, 4.07, 18.46], [-5.75, 2.62, 16.88], [-9.07, 2.63, 17.05], [-0.98, 2.29, 16.96], [-0.56, 7.02, 28.05], [-2.05, 1.2, 27.25], [-4.23, 0.51, 26.38], [-0.13, 0.39, 25.85], [-2.47, 4.72, 25.18], [-2.34, 0.96, 25.02], [-3.73, 6.55, 24.38], [-2.39, 2.87, 23.66], [-1.98, 5.3, 22.95], [-0.7, 7.18, 22.25], [-4.13, 5.91, 22.15], [-2.02, 1.64, 21.52], [-4.13, 0.42, 20.77], [-0.28, 0.43, 20.1], [-2.43, 4.79, 19.41], [-2.41, 1.05, 19.31], [-3.55, 6.67, 18.48], [-9.45, 0.38, 18.11], [-1.93, 5.84, 16.56], [-4.56, 5.13, 17.05], [-4.05, 2.09, 28.05], [-5.54, 3.67, 27.25], [-7.72, 2.98, 26.38], [-3.62, 2.85, 25.85], [-5.96, 7.18, 25.18], [-5.83, 3.43, 25.02], [-7.22, 1.62, 24.38], [-5.87, 5.33, 23.66], [-5.47, 0.37, 22.95], [-4.18, 2.25, 22.25], [-7.62, 0.98, 22.15], [-5.47, 4.07, 21.46], [-7.65, 2.85, 20.77], [-3.73, 2.89, 19.93], [-5.78, 7.08, 19.36], [-6.01, 3.29, 19.2], [-7.15, 1.37, 18.43], [-2.87, 3.59, 17.43], [-6.88, 4.82, 17.37], [-7.74, 7.04, 16.9]], "relaxed_positions_A": [[-2.17, 7.4, 6.51], [-0.94, 2.86, 6.53], [-4.61, 5.24, 6.55], [-0.94, 4.54, 6.52], [-4.6, 2.18, 6.56], [-1.77, 1.48, 7.15], [-3.57, 6.46, 6.9], [-1.78, 5.92, 7.16], [-3.57, 0.95, 6.91], [-4.83, 3.71, 7.21], [-2.64, 3.7, 8.24], [-0.98, 7.4, 7.89], [-4.51, 0.0, 8.02], [-5.05, 3.7, 8.94], [-3.52, 6.2, 8.89], [-1.77, 1.33, 8.92], [-3.52, 1.2, 8.89], [-1.76, 6.07, 8.92], [-4.34, 5.02, 9.79], [-0.88, 2.5, 9.75], [-4.34, 2.38, 9.79], [-0.88, 4.9, 9.75], [-2.53, 7.4, 9.77], [-5.23, 0.0, 10.65], [-3.46, 3.7, 10.65], [-1.77, 3.7, 10.65], [-2.61, 0.01, 11.47], [-0.86, 2.44, 11.52], [-4.28, 4.95, 11.58], [-0.84, 4.96, 11.49], [-4.3, 2.44, 11.58], [-1.71, 1.24, 12.36], [-3.44, 6.13, 12.43], [-1.69, 6.17, 12.28], [-3.45, 1.27, 12.46], [-5.1, 3.7, 12.5], [-2.44, 3.68, 13.18], [-0.87, 7.39, 13.26], [-4.44, 0.01, 13.17], [-5.05, 3.64, 14.24], [-3.57, 6.37, 14.25], [-1.78, 1.24, 14.14], [-3.56, 0.95, 14.36], [-1.79, 6.05, 13.99], [-4.49, 5.14, 15.0], [-0.89, 2.45, 14.91], [-4.5, 2.22, 15.19], [-0.89, 5.0, 15.0], [-2.37, 7.26, 15.11], [-5.38, -0.01, 15.65], [-3.61, 3.64, 15.43], [-1.97, 3.87, 15.71], [-7.4, 7.4, 6.51], [-6.17, 2.86, 6.53], [-9.85, 5.24, 6.55], [-6.17, 4.54, 6.52], [-9.83, 2.18, 6.56], [-7.01, 1.48, 7.15], [-8.8, 6.46, 6.9], [-7.02, 5.92, 7.16], [-8.8, 0.95, 6.91], [-10.06, 3.71, 7.21], [-7.88, 3.7, 8.24], [-6.21, 7.4, 7.89], [-9.74, 0.0, 8.02], [-10.28, 3.7, 8.94], [-8.75, 6.2, 8.89], [-7.0, 1.33, 8.92], [-8.76, 1.2, 8.89], [-7.0, 6.07, 8.92], [-9.57, 5.02, 9.79], [-6.11, 2.5, 9.75], [-9.57, 2.38, 9.79], [-6.11, 4.9, 9.75], [-7.76, 7.4, 9.77], [0.0, 0.0, 10.65], [-8.69, 3.7, 10.65], [-7.0, 3.7, 10.65], [-7.79, 0.02, 11.46], [-6.1, 2.52, 11.59], [-9.54, 4.95, 11.56], [-6.08, 4.9, 11.55], [-9.56, 2.45, 11.56], [-6.97, 1.32, 12.38], [-8.71, 6.16, 12.36], [-6.94, 6.13, 12.29], [-8.75, 1.22, 12.35], [-10.46, 3.7, 12.41], [-7.98, 3.7, 13.2], [-6.12, 7.4, 13.22], [-9.65, -0.01, 13.24], [-10.46, 3.71, 14.11], [-8.81, 6.12, 14.12], [-7.0, 1.32, 14.15], [-8.78, 1.26, 14.14], [-7.05, 6.04, 14.02], [-9.58, 4.92, 15.03], [-6.2, 2.53, 15.08], [-9.56, 2.47, 15.03], [-6.22, 4.81, 14.82], [-7.83, 7.36, 14.89], [0.06, -0.0, 15.62], [-8.72, 3.91, 16.09], [-7.39, 2.82, 16.61], [-7.65, 4.4, 28.11], [-9.14, 5.98, 27.32], [-0.85, 5.29, 26.44], [-7.22, 5.16, 25.92], [-9.56, 2.09, 25.24], [-9.43, 5.73, 25.09], [-0.35, 3.93, 24.44], [-9.47, 0.24, 23.73], [-9.06, 2.68, 23.01], [-7.78, 4.55, 22.32], [-0.76, 3.28, 22.22], [-9.08, 6.4, 21.48], [-0.74, 5.17, 20.82], [-7.26, 5.09, 20.01], [-9.58, 2.13, 19.46], [-9.5, 5.59, 19.32], [-0.53, 3.93, 18.5], [-5.45, 2.69, 17.0], [-9.26, 2.39, 17.16], [-1.15, 2.23, 16.97], [-0.67, 6.86, 28.11], [-2.16, 1.04, 27.32], [-4.34, 0.35, 26.44], [-0.24, 0.23, 25.92], [-2.58, 4.56, 25.24], [-2.45, 0.8, 25.09], [-3.84, 6.39, 24.44], [-2.5, 2.71, 23.73], [-2.09, 5.14, 23.01], [-0.81, 7.02, 22.32], [-4.24, 5.75, 22.22], [-2.14, 1.47, 21.55], [-4.27, 0.27, 20.85], [-0.41, 0.26, 20.14], [-2.58, 4.61, 19.53], [-2.57, 0.85, 19.35], [-3.78, 6.46, 18.63], [-9.46, 0.16, 18.23], [-1.92, 5.8, 16.66], [-4.7, 5.11, 17.09], [-4.16, 1.93, 28.11], [-5.65, 3.51, 27.32], [-7.83, 2.82, 26.44], [-3.73, 2.69, 25.92], [-6.07, 7.02, 25.24], [-5.94, 3.27, 25.09], [-7.33, 1.46, 24.44], [-5.98, 5.17, 23.73], [-5.58, 0.21, 23.01], [-4.29, 2.09, 22.32], [-7.73, 0.82, 22.22], [-5.6, 3.91, 21.54], [-7.78, 2.7, 20.82], [-3.87, 2.69, 19.99], [-5.98, 7.01, 19.47], [-6.08, 3.15, 19.34], [-7.14, 1.34, 18.18], [-3.01, 3.57, 17.48], [-6.97, 4.73, 16.77], [-7.8, 6.94, 16.86]], "largest_force_eV_per_A": 0.055}, "notes_on_the_results": {"warnings": ["ScB₁₂ has few states at its Fermi level, which its faces, strain or doping can therefore move, and it's calculated without spin–orbit coupling.", "The joined cell has rearranged, moving an atom of B in ScB₁₂ by 1.2 Å and an atom of Ni in Ni₃Se₂ by 3.2 Å, and another search could end elsewhere.", "The crystals have begun to react or mix, and the values include that. These atoms have lost at least half of their shortest bonds to their own crystal, and are bonded to the other: 1 Ni of Ni₃Se₂ (from Ni to B)."]}, "run_times": ["structure search with the learned potential PET-MAD and D3 (164 atoms): 551 s on 16 vCPUs (AMD EPYC).", "r²SCAN+rVV10 relaxation of a slab in our DFT code, 5 runs (60 to 164 atoms): 80 to 1,769 s each on 16 vCPUs (Intel Xeon).", "r²SCAN+rVV10 single point of a slab in our DFT code, 2 runs (164 atoms): 633 to 774 s each on 60 vCPUs (AMD EPYC, Intel Xeon).", "r²SCAN+rVV10 single point of a slab in our DFT code, 3 runs (60 to 104 atoms): 124 to 595 s each on 16 vCPUs (Intel Xeon)."]}